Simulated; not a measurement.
{"formula": "Mg2MnF6", "space_group": "P4_2/mnm", "property": "band gap", "method": {"name": "HSE06, without phonons or spin–orbit coupling", "program": "dft"}, "notes": ["The least direct gap is taken within one spin.", "Excitations within a partly filled d shell can absorb light far below this gap.", "The remaining notes are on the crystal's structure and ground state.", "r²SCAN+U can choose the wrong magnetic order, or give one to a crystal that really has none."], "caution": "The crystal's structure or ground state is in some doubt; see the notes after the results.", "values": {"band_gap_eV": 5.48, "gap_type": "indirect", "valence_top_at": "R", "conduction_bottom_at": "Γ", "least_direct_gap_eV": 5.78, "least_direct_gap_at": "Γ", "sizes_of_the_largest_moments_within_atomic_spheres_μB": {"Mn": 4.26}}, "structure": {"cell": {"a": 4.717, "c": 9.39}, "sites": [["Mg", "4e", 0, 0, 0.3328], ["Mn", "2a", 0, 0, 0], ["F", "4f", 0.3135, 0.3135, 0], ["F", "8j", 0.2979, 0.2979, 0.3244]], "relaxed_in": "r²SCAN+U (U = 1.7 eV on Mn)", "starting_structure": "a guess, made by putting other elements into a known structure and scaling its cell"}, "ground_state": {"method": "r²SCAN+U", "program": "dft", "energy_above_hull_meV_per_atom": 7, "band_gap_eV": 4.29, "magnetic_order": "ferromagnetic", "kind_of_order_is_decided_in_this_method": false}, "notes_on_the_results": {"notes": ["Both edges belong to the majority spin.", "The remaining notes are on the crystal's structure and ground state.", "The magnetic order is undecided, since the lowest states are too close to rank with confidence.", "The gap depends on the order: in r²SCAN+U and on the same k-points, another state, with opposed spins and no net moment, has a gap that is 0.37 eV wider."], "on_the_method": {"known_error": "We have no test on such salts of divalent manganese, and in our tests on ten ionic halides without moments, to which it gave 4 to 6 eV, HSE06 was 1.1 to 2.6 eV narrower than the measured band gap."}}, "run_times": {"this_property": ["HSE06 single point (18 atoms, 32 k-points, spin-polarised): 23 s on 16 vCPUs (AMD EPYC)."]}}